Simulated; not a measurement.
{"formula": "AgGaTe2", "space_group": "I-42d", "property": "the optical frequencies, with the atoms that move in each", "method": {"name": "lattice dynamics at Γ, starting from the crystal as relaxed in HSE06", "program": "our DFT code", "run_in": "HSE06", "as_run": ["Our DFT code calculated the vibrations at Γ by perturbation theory in HSE06, for the relaxed crystal. The force constants come from a coarser k-mesh than usual, and are corrected by the change that r²SCAN shows between the two."], "in_general": "The harmonic frequencies at the zone centre of the primitive cell are calculated in the ground state's own method and magnetic order, for a metal or an insulator. They leave out the longitudinal shift, anharmonicity and the rest of the zone, so they can't show that a crystal is stable. Against 15 or more crystals' measurements, r²SCAN's and HSE06's highest frequency was typically 2 or 3% off, more if soft. Our DFT code gives the force constants, or VASP the forces on displaced atoms, from which our own scripts take them. The scripts impose the crystal's symmetry and the acoustic sum rule, and find the modes."}, "notes": ["Our DFT code calculated the vibrations at Γ by perturbation theory in HSE06, for the relaxed crystal. The force constants come from a coarser k-mesh than usual, and are corrected by the change that r²SCAN shows between the two."], "structure": {"cell": {"a": 6.38, "c": 12.142}, "sites": [["Ag", "4a", 0, 0, 0], ["Ga", "4b", 0, 0, 0.5], ["Te", "8d", 0.2711, 0.25, 0.125]], "relaxed_in": "HSE06", "starting_structure": "a measured one from the Crystallography Open Database"}, "values": {"lowest_optical_vibration_at_Γ_in_cm⁻¹": 33, "highest_vibration_at_Γ_without_the_longitudinal_shift_in_cm⁻¹": 204}, "notes_on_the_results": {"notes": ["Optical vibrations at Γ in cm⁻¹, each with the element that has the largest share of its kinetic energy: 33 (×2, 55% Ag), 54 (44% Ag), 58 (69% Ag), 69 (×2, 46% Te), 110 (×2, 57% Ag), 119 (100% Te), 126 (100% Te), 127 (55% Te), 128 (64% Te), 130 (×2, 60% Te), 142 (100% Te), 195 (×2, 60% Ga), 196 (56% Ga), 202 (78% Ga), 204 (×2, 77% Ga). In a polar crystal these are the transverse frequencies.", "Each element's frequency in cm⁻¹, if one of its atoms moved in every primitive cell, all in step, with the other atoms held, as a root mean square over sites and directions: Ag 86, Ga 170 and Te 123. The root mean square of all the frequencies at Γ, with the three acoustic ones as zero, is 129 cm⁻¹."]}, "run_times": {"this_calculation": ["Our DFT code, HSE06 DFPT Γ-point phonons with their ground state (8 atoms, 3×3×3 k-mesh): 5.3 min on 16 vCPUs (AMD EPYC).", "Our DFT code, r²SCAN DFPT Γ-point phonons with their ground state (8 atoms, 3×3×3 k-mesh): 1.7 min on 4 vCPUs (AMD EPYC).", "Our DFT code, r²SCAN DFPT Γ-point phonons with their ground state (8 atoms, 147 k-points): 3.5 min on 16 vCPUs (Intel Xeon).", "Together these used 2.5 vCPU-hours."]}}